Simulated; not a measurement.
{"formula": "ZrRu4Ga3", "space_group": "R-3m", "property": "plasma frequency and Fermi velocity", "method": {"name": "r²SCAN", "program": "The DFT code and BoltzTraP2 26.3.1", "known_error": "In our tests on 28 metals, its plasma frequencies missed the measured ones by 13% in the median and were mostly too high, most of all in the magnets Fe and FeSn, at 1.7 and 2.6 times the measured."}, "notes": ["BoltzTraP2 interpolated the bands from 512 irreducible k-points. The sums over the Fermi surface are at 300 K, without spin–orbit coupling. The plasma frequency is Drude's, unscreened. All electrons are taken to have one mean free path λ, which isn't calculated. Correlations that make electrons heavier are left out."], "values": {"plasma_frequency_eV": 4.2, "rms_fermi_velocity_1e5_m_per_s": 3.7, "resistivity_times_mean_free_path_1e-16_ohm_m2": 11.6, "lowest_plasma_frequency_eV": 3.95, "highest_plasma_frequency_eV": 4.32, "resistivity_times_mean_free_path_along_best_axis_1e-16_ohm_m2": 10.8, "resistivity_times_mean_free_path_along_worst_axis_1e-16_ohm_m2": 13.6}, "structure": {"cell": {"a": 4.358, "c": 21.054}, "sites": [["Zr", "3a", 0, 0, 0], ["Ru", "6c", 0, 0, 0.13], ["Ru", "6c", 0, 0, 0.3791], ["Ga", "3b", 0, 0, 0.5], ["Ga", "6c", 0, 0, 0.2524]], "relaxed_in": "r²SCAN", "starting_structure": "a calculated one from the Alexandria database"}, "ground_state": {"method": "r²SCAN", "program": "dft", "energy_above_hull_meV_per_atom": 10, "magnetic_order": "none", "kind_of_order_is_decided_in_this_method": false}, "notes_on_the_results": {"notes": ["The plasma frequency is 4.32 eV in the ab plane and 3.95 along c, with a root mean square of 4.20. On their own k-mesh, these sums have 0.71 states per eV and atom at the Fermi level.", "The resistivity times λ is 10.8 × 10⁻¹⁶ Ω m² in the ab plane and 13.6 along c, with a harmonic mean of 11.6."]}, "run_times": {"this_property": ["r²SCAN single point with band energies (8 atoms, 500 k-points, bands at 88 k-points): 12 s on 4 vCPUs (AMD EPYC).", "r²SCAN single point with band energies, 4 runs (8 atoms, 500 k-points): from 9 s (bands at 213 k-points) to 13 s (bands at 320 k-points) on 16 vCPUs (AMD EPYC), summing to 43 s.", "BoltzTraP2, band interpolation and Boltzmann transport, 3 runs (8 atoms, 7 bands): from 6 s (88 irreducible k-points) to 7 s (512 irreducible k-points) on 4 vCPUs (AMD EPYC), summing to 19 s.", "Together these used 14 vCPU-minutes."]}}